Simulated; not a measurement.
{"series": "Core levels after adsorption of oxidants on bare Si₀.₅Ge₀.₅(100), with buckled dimers (p(2×2))", "what_changes": "the oxidant", "about": "These values are gathered from the members' own records, and the series may have further members that aren't given here. A pair of members is compared in the methods that have both. The methods disagree on it if two put it in opposite orders, each by more than any stated margin, and it's otherwise too close to tell if one is within that margin. Signs are counted likewise. A percentage is null where the mean size is within the margin. Agreement between methods doesn't show that they're right.", "quantities": [{"quantity": "O 1s binding energy from the clean face's vacuum level, in eV", "methods_and_checks": ["Plane-wave PAW DFT in VASP 6.6.1, as the difference of total energies with and without a core hole, corrected on a surface for the hole's periodic images. Each functional takes the same structure, which r²SCAN+rVV10 in our DFT code relaxed, mostly from a learned potential's proposal. Each element's binding energies are tied to one measured line, so the functionals' agreement on their size shows little, and it's their changes between members that test them. The runs have a frozen core, and on our test molecules r²SCAN's 2p shifts of Al, Si, P and S were on average 6 to 7% larger than all-electron PySCF's, by up to 0.6 eV, and some metals' were off by as large a share or more. A small shift whose initial- and final-state parts nearly cancel can be off by a larger one. A member with unlike atoms of an element gives the sort that its note names. Unless the quantity names an element, that atom can be of another element from one member to the next, as the one that binds comes first. Outside metals each face has its own zero, its vacuum level, so a change of binding energy between faces includes that of their potentials, and spectra wouldn't show it as it stands. Members can differ in their site and coverage, and their own records have the known errors."], "members": [{"member": "H2O", "note": "1s of O in H2O, bonded to 2 H, and to Si of the surface", "r²SCAN": 539.9, "HSE06": 539.85, "PBEsol": 539.66}, {"member": "H2O2", "note": "1s of O in H2O2, bonded to H and O, and to Si of the surface; its own record has a doubt. Its energy was slow to settle, probably as electrons drifted into a level that the hole pulls down, so every functional's value may include some or all of that transfer.", "r²SCAN": 539.31, "HSE06": 539.64, "PBEsol": 539.08}, {"member": "O2", "note": "1s of O in O2, bonded to O, and to Si of the surface; its own record has a doubt. Its energy was slow to settle, probably as electrons drifted into a level that the hole pulls down, so every functional's value may include some or all of that transfer.", "r²SCAN": 536.39, "HSE06": 536.37, "PBEsol": 536.52}, {"member": "O3", "note": "1s of O in O3, bonded to O, and to Si of the surface; its own record has a doubt. Its energy was slow to settle, probably as electrons drifted into a level that the hole pulls down, so every functional's value may include some or all of that transfer.", "r²SCAN": 536.06, "HSE06": 536.17, "PBEsol": 536.07}, {"member": "CO2", "note": "1s of O in CO2, bonded to C, and to Si of the surface", "r²SCAN": 536.54, "HSE06": 536.41, "PBEsol": 536.59}], "agreement": {"margin": 0.1, "all methods": {"on_each_member's_sign": {"agree": 5, "disagree": 0}, "on_each_pair's_order": {"agree": 9, "disagree": 0, "too_close_to_tell": 1}}, "HSE06 against r²SCAN": {"on_each_member's_sign": {"agree": 5, "disagree": 0}, "on_each_pair's_order": {"agree": 9, "disagree": 0, "too_close_to_tell": 1}, "mean_difference": 0.048, "mean_absolute_difference_as_percent_of_the_mean_size": 0.0, "mean_absolute_difference_in_changes_between_members_as_percent_of_their_mean_size": 10.2}, "PBEsol against r²SCAN": {"on_each_member's_sign": {"agree": 5, "disagree": 0}, "on_each_pair's_order": {"agree": 9, "disagree": 0, "too_close_to_tell": 1}, "mean_difference": -0.056, "mean_absolute_difference_as_percent_of_the_mean_size": 0.0, "mean_absolute_difference_in_changes_between_members_as_percent_of_their_mean_size": 9.6}}}, {"quantity": "shift of the named atom's line from the free molecule's, in eV", "methods_and_checks": ["Plane-wave PAW DFT in VASP 6.6.1, as the difference of total energies with and without a core hole, corrected on a surface for the hole's periodic images. Each functional takes the same structure, which r²SCAN+rVV10 in our DFT code relaxed, mostly from a learned potential's proposal. Each element's binding energies are tied to one measured line, so the functionals' agreement on their size shows little, and it's their changes between members that test them. The runs have a frozen core, and on our test molecules r²SCAN's 2p shifts of Al, Si, P and S were on average 6 to 7% larger than all-electron PySCF's, by up to 0.6 eV, and some metals' were off by as large a share or more. A small shift whose initial- and final-state parts nearly cancel can be off by a larger one. A member with unlike atoms of an element gives the sort that its note names. Unless the quantity names an element, that atom can be of another element from one member to the next, as the one that binds comes first. Outside metals each face has its own zero, its vacuum level, so a change of binding energy between faces includes that of their potentials, and spectra wouldn't show it as it stands. Members can differ in their site and coverage, and their own records have the known errors."], "members": [{"member": "H2O", "note": "1s of O in H2O, bonded to 2 H, and to Si of the surface; counted from free H2O's O bonded to 2 H", "r²SCAN": 0.0, "HSE06": -0.05, "PBEsol": -0.24}, {"member": "H2O2", "note": "1s of O in H2O2, bonded to H and O, and to Si of the surface; counted from free H2O2's O bonded to H and O; its own record has a doubt. Its energy was slow to settle, probably as electrons drifted into a level that the hole pulls down, so every functional's value may include some or all of that transfer.", "r²SCAN": -1.56, "HSE06": -1.25, "PBEsol": -1.89}, {"member": "O3", "note": "1s of O in O3, bonded to O, and to Si of the surface; counted from free O3's O bonded to O; its own record has a doubt. Its energy was slow to settle, probably as electrons drifted into a level that the hole pulls down, so every functional's value may include some or all of that transfer.", "r²SCAN": -5.69, "HSE06": -5.59, "PBEsol": -5.71}, {"member": "CO2", "note": "1s of O in CO2, bonded to C, and to Si of the surface; counted from free CO2's O bonded to C", "r²SCAN": -4.91, "HSE06": -5.01, "PBEsol": -4.83}], "agreement": {"margin": 0.1, "all methods": {"on_each_member's_sign": {"agree": 3, "disagree": 0, "too_close_to_tell": 1}, "on_each_pair's_order": {"agree": 6, "disagree": 0}}, "HSE06 against r²SCAN": {"on_each_member's_sign": {"agree": 3, "disagree": 0, "too_close_to_tell": 1}, "on_each_pair's_order": {"agree": 6, "disagree": 0}, "mean_difference": 0.065, "mean_absolute_difference_as_percent_of_the_mean_size": 4.6, "mean_absolute_difference_in_changes_between_members_as_percent_of_their_mean_size": 6.8}, "PBEsol against r²SCAN": {"on_each_member's_sign": {"agree": 3, "disagree": 0, "too_close_to_tell": 1}, "on_each_pair's_order": {"agree": 6, "disagree": 0}, "mean_difference": -0.127, "mean_absolute_difference_as_percent_of_the_mean_size": 5.5, "mean_absolute_difference_in_changes_between_members_as_percent_of_their_mean_size": 7.1}}}, {"quantity": "shift from the substrate's own line, of a surface atom that the species has changed, in eV", "methods_and_checks": ["Plane-wave PAW DFT in VASP 6.6.1, as the difference of total energies with and without a core hole, corrected on a surface for the hole's periodic images. Each functional takes the same structure, which r²SCAN+rVV10 in our DFT code relaxed, mostly from a learned potential's proposal. Each element's binding energies are tied to one measured line, so the functionals' agreement on their size shows little, and it's their changes between members that test them. The runs have a frozen core, and on our test molecules r²SCAN's 2p shifts of Al, Si, P and S were on average 6 to 7% larger than all-electron PySCF's, by up to 0.6 eV, and some metals' were off by as large a share or more. A small shift whose initial- and final-state parts nearly cancel can be off by a larger one. A member with unlike atoms of an element gives the sort that its note names. Unless the quantity names an element, that atom can be of another element from one member to the next, as the one that binds comes first. Outside metals each face has its own zero, its vacuum level, so a change of binding energy between faces includes that of their potentials, and spectra wouldn't show it as it stands. Members can differ in their site and coverage, and their own records have the known errors."], "members": [{"member": "H2O", "note": "2p3/2 of surface Si bonded to 2 Si and Ge, and to O of the species", "r²SCAN": 0.85, "HSE06": 0.91, "PBEsol": 0.77}, {"member": "H2O2", "note": "2p3/2 of surface Si bonded to 2 Si and Ge, and to O of the species", "r²SCAN": 0.81, "HSE06": 0.87, "PBEsol": 0.73}, {"member": "O2", "note": "2p3/2 of surface Si bonded to Si and 2 Ge, and to O of the species", "r²SCAN": 0.34, "HSE06": 0.36, "PBEsol": 0.3}, {"member": "O3", "note": "2p3/2 of surface Si bonded to Si and 2 Ge, and to O of the species", "r²SCAN": 0.39, "HSE06": 0.42, "PBEsol": 0.34}, {"member": "CO2", "note": "3d5/2 of surface Ge bonded to 3 Si, and to C of the species", "r²SCAN": 0.05, "HSE06": 0.09, "PBEsol": 0.04}], "agreement": {"margin": 0.1, "all methods": {"on_each_member's_sign": {"agree": 4, "disagree": 0, "too_close_to_tell": 1}, "on_each_pair's_order": {"agree": 8, "disagree": 0, "too_close_to_tell": 2}}, "HSE06 against r²SCAN": {"on_each_member's_sign": {"agree": 4, "disagree": 0, "too_close_to_tell": 1}, "on_each_pair's_order": {"agree": 8, "disagree": 0, "too_close_to_tell": 2}, "mean_difference": 0.042, "mean_absolute_difference_as_percent_of_the_mean_size": 8.6, "mean_absolute_difference_in_changes_between_members_as_percent_of_their_mean_size": 5.3}, "PBEsol against r²SCAN": {"on_each_member's_sign": {"agree": 4, "disagree": 0, "too_close_to_tell": 1}, "on_each_pair's_order": {"agree": 8, "disagree": 0, "too_close_to_tell": 2}, "mean_difference": -0.052, "mean_absolute_difference_as_percent_of_the_mean_size": 10.7, "mean_absolute_difference_in_changes_between_members_as_percent_of_their_mean_size": 8.7}}}]}